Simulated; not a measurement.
{"formula": "TiMnNi2Pt2Al2", "space_group": "P-4m2", "property": "relaxed structure and formation energy", "method": {"name": "r²SCAN", "program": "dft", "known_error": "On magnetic metals in our tests, it missed measured formation enthalpies by 0.08 eV per atom and volumes by 2% on average. Its competing phases and elements may have used any of our builds. Put on one zero, their energies agreed within 0.13 meV per atom in nine of ten, but about one magnetic run in fifty ended in another state."}, "notes": ["A learned potential took the relaxation's first steps, and DFT finished it. No distortion of lower symmetry was looked for, except any that an order of spins or orbitals brings, so the crystal may be unstable against one.", "The values with spin–orbit coupling rest on a further run, with no atom moved and the spins started along c. All the others leave it out.", "The hull is built from a list of measured and predicted phases of these elements, in the same method. Most of those were relaxed by a learned potential and then loosely by DFT, which in a few left the potential's cell as it was.", "In our tests the cohesive energies of 22 transition metals missed by 0.4 eV per atom on average, and a compound carries its elements' errors in proportion.", "The states at the Fermi level are averaged over about 0.1 eV.", "A label such as Al1 counts that element's sites, in the structure's order.", "Our list of phases has no other structure of this formula, so none was compared.", "r²SCAN can give a metal moments that are too large, or that the real one lacks, and can choose the wrong order."], "caution": "Some of these results are doubtful; see the notes after them.", "values": {"formation_energy_eV_per_atom": -0.761, "energy_above_hull_meV_per_atom": 24, "cohesive_energy_eV_per_atom": 5.23, "band_gap_eV": 0.0, "states_at_fermi_level_per_eV_per_atom": 0.59, "unenhanced_sommerfeld_coefficient_mJ_per_K2_per_mol_of_atoms": 1.39, "density_g_per_cm3": 10.05, "volume_Å3_per_atom": 13.71, "magnetic_order": "ferromagnetic", "kind_of_order_is_decided_in_this_method": false, "net_moment_μB_per_formula_unit": 5.24, "formation_energy_with_spin_orbit_eV_per_atom": -0.754, "band_gap_with_spin_orbit_eV": 0.0, "states_at_fermi_level_with_spin_orbit_per_eV_per_atom": 0.59, "dimensions_of_bonding": 3, "is_polar": false, "nearest_neighbours_Å": {"Pt–Al": 2.59, "Ti–Pt": 2.59, "Mn–Ni": 2.6, "Ni–Al": 2.6}, "neighbours": {"Ti": "4 Pt at 2.59 Å, 4 Ni at 2.63 Å and 6 Al (2 at 2.85 and 4 at 3.10 Å)", "Mn": "4 Ni at 2.60 Å, 4 Pt at 2.64 Å and 2 Al at 2.85 Å", "Ni": "2 Mn at 2.60 Å, 4 Al (2 at 2.60 and 2 at 2.63 Å), 2 Ti at 2.63 Å and 2 Pt at 2.83 and 2.87 Å", "Pt": "2 Ti at 2.59 Å, 4 Al (2 at 2.59 and 2 at 2.64 Å), 2 Mn at 2.64 Å and 2 Ni at 2.83 and 2.87 Å", "Al1": "4 Pt at 2.59 Å, 4 Ni at 2.63 Å, 2 Mn at 2.85 Å and 4 Ti at 3.10 Å", "Al2": "4 Ni at 2.60 Å, 4 Pt at 2.64 Å and 2 Ti at 2.85 Å"}, "lowest_mixture_of_other_formulas": [{"formula": "Ni2TiAl", "space_group": "Fm-3m", "share_of_atoms": 0.5, "formation_energy_eV_per_atom": -0.636, "structure_is_from": "the Materials Project"}, {"formula": "PtAl", "space_group": "P2_13", "share_of_atoms": 0.25, "formation_energy_eV_per_atom": -1.11, "structure_is_from": "the Materials Project"}, {"formula": "MnPt", "space_group": "P4/mmm", "share_of_atoms": 0.25, "formation_energy_eV_per_atom": -0.76, "structure_is_from": "the Materials Project"}], "energy_above_that_mixture_meV_per_atom": 24}, "structure": {"cell": {"a": 4.387, "c": 5.699}, "sites": [["Ti", "1a", 0, 0, 0], ["Mn", "1c", 0.5, 0.5, 0.5], ["Ni", "2g", 0, 0.5, 0.2544], ["Pt", "2g", 0, 0.5, 0.7578], ["Al", "1b", 0.5, 0.5, 0], ["Al", "1d", 0, 0, 0.5]], "relaxed_in": "r²SCAN", "before_relaxation": {"source": "a calculated one from the Open Quantum Materials Database", "space_group": "P-4m2", "cell": {"a": 4.301, "c": 5.98}, "sites": [["Ti", "1a", 0, 0, 0], ["Mn", "1c", 0.5, 0.5, 0.5], ["Ni", "2g", 0, 0.5, 0.2524], ["Pt", "2g", 0, 0.5, 0.7565], ["Al", "1b", 0.5, 0.5, 0], ["Al", "1d", 0, 0, 0.5]]}}, "notes_on_the_results": {"notes": ["The formation energy is relative to ω-Ti (lower in r²SCAN than its usual form), antiferromagnetic δ-Mn (lower in r²SCAN than its usual form), ferromagnetic fcc Ni, fcc Pt and fcc Al.", "The magnetic order is undecided, since the lowest states are too close to rank with confidence."]}, "run_times": {"relaxation_and_ground_state": ["The learned potential PET-OMat, first guess at the structure, which DFT may not use (8 atoms): 10 s on 4 vCPUs (AMD EPYC).", "r²SCAN single point, 12 runs (spin-polarised): from 11 s (8 atoms, 100 k-points) to 71 s (32 atoms, 32 k-points) on 4 vCPUs (AMD EPYC), summing to 6.2 min.", "r²SCAN single point, 5 runs (spin-polarised): from 19 s (16 atoms, 256 k-points, light settings) to 64 s (32 atoms, 256 k-points) on 16 vCPUs (AMD EPYC), summing to 2.7 min.", "r²SCAN relaxation, 6 runs (spin-polarised): from 13 s (8 atoms, 360 k-points, 6 steps) to 1.9 min (32 atoms, 98 k-points, 8 steps) on 16 vCPUs (AMD EPYC), summing to 5.2 min.", "r²SCAN single point with band energies (8 atoms, 1,024 k-points, bands at 207 k-points, spin-polarised): 28 s on 16 vCPUs (AMD EPYC).", "r²SCAN single point with density of states (8 atoms, 245 k-points, 1,960-point k-mesh for the density of states, spin-polarised): 14 s on 16 vCPUs (AMD EPYC).", "r²SCAN+SOC single point with density of states (8 atoms, 245 k-points, 1,960-point k-mesh for the density of states): 36 s on 16 vCPUs (AMD EPYC).", "Together these used 2.9 vCPU-hours."]}}